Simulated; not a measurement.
{"material": "amorphous Zr₆₄Y₃₆ oxynitride with 20% N", "nominal_atomic_percent": {"N": 12.47, "O": 49.86, "Y": 13.56, "Zr": 24.11}, "how_its_cells_were_made": "The learned potential PET-MAD-S 1.6 cooled 6 melts of about 100 atoms (starting temperature 4200 to 4400 K) at 92 to 290 K/ps, with its pressure corrected to DFT's, to 45% of their starting temperature, and then to 300 K in a few ps. VASP, in r²SCAN+rVV10 without spin, then relaxed each glass's atoms and volume at 0 K. Springs kept the hot anions from pairing. So fast a quench leaves more disorder than a real glass has, and the composition may really crystallise or unmix.", "cells": 6, "density": {"method": "The volume that VASP's r²SCAN+rVV10 gave after the learned potential's quench.", "known_error": "It was 4% from the measured density (root mean square) in 45 oxide glasses and dense films.", "g_per_cm3": 5.35}, "thermal_conductivity": {"method": "Calculated by the harmonic theory of Allen and Feldman, in r²SCAN+rVV10 without spin, by our plane-wave PAW DFT code. That relaxed each cell's atoms again at its volume, to 0.003 eV/Å, and found its force constants by perturbation theory, at 500 eV and Γ. They were interpolated to 4×4×4 wavevectors, with the long-ranged forces of the Born charges. A mode's diffusivity sums its couplings to the others by the heat flux, and we gave that sum's delta function a Gaussian's standard deviation of 1 to 1.1 meV, which is four spacings of the lower half of the modes. The modes have Bose–Einstein statistics, and the structure is frozen at every temperature. Anharmonicity, the long free paths of sound waves, any electrons' heat and a film's interfaces are left out.", "known_error": "It usually reads low, and it failed its check on films. For about 55 bulk oxide glasses at room temperature, it gave a median 0.8 of the measured value, and 0.65 to 1.1 for eight in ten. About a quarter of those were measured as diffusivities, which we multiplied by our own heat capacities. For 19 oxide and nitride films the median was 0.8 too, but that range was 0.5 to 1.6, and it predicted the changes between one laboratory's films no better than assuming none. In–Zn and In–Ga–Zn oxides read 0.45 to 0.75, and no oxide of Hf or Zr could be checked. Other temperatures are nearly unchecked, and the cold values can be much lower still, as Si₃N₄'s was at 100 K.", "numerical_tests": "In tests on three to fourteen oxide cells each, other k-points, a higher cutoff or HSE06 moved the value at 300 K by under 2%. Twice the atoms moved Al₂O₃'s by 2%, and SiO₂'s by −1 ± 8%. VASP's force constants, with our own sum, agreed within 3% in two cells.", "at_300_k_w_per_m_k": 0.962, "its_standard_error_over_the_cells": 0.008, "by_cell_at_300_k_w_per_m_k": {"1": 0.946, "2": 0.963, "3": 0.964, "4": 0.994, "5": 0.967, "6": 0.938}, "thermal_diffusivity_at_300_k_mm2_per_s": 0.407, "by_temperature_w_per_m_k": {"100 K": 0.493, "150 K": 0.684, "200 K": 0.814, "250 K": 0.902, "300 K": 0.962, "400 K": 1.03, "500 K": 1.07, "600 K": 1.1}}, "minimum_thermal_conductivity": {"method": "Cahill and Pohl's formula, for comparison, with the speeds of sound from Voigt's averages of VASP's r²SCAN+rVV10 elastic constants. For those a learned potential proposed how the ions follow a strain.", "known_error": "For about 75 oxides and nitrides, the value at 300 K was a median 1.0 times the measured one, and 0.7 to 1.6 for eight in ten. Such cells' Young's moduli average about a fifth under the measured ones, so the speeds are probably a tenth low.", "longitudinal_and_transverse_speeds_km_per_s": [5.97, 3.1], "at_300_k_w_per_m_k": 1.0, "at_high_temperature_w_per_m_k": 1.2}, "thermodynamics": {"method": "Our harmonic sums over the same r²SCAN+rVV10 modes of our DFT code, at constant volume.", "known_error": "They weren't checked against measurements. They leave out anharmonicity, expansion, the glass transition and the configurational entropy.", "heat_capacity_j_per_g_k": {"100 K": 0.179, "150 K": 0.277, "200 K": 0.351, "250 K": 0.404, "300 K": 0.442, "400 K": 0.489, "500 K": 0.515, "600 K": 0.53}, "vibrational_entropy_at_300_k_j_per_k_and_mole_of_atoms": 19.9, "zero_point_energy_mev_per_atom": 64.9}, "vibrations": {"method": "Our sums over the same harmonic r²SCAN+rVV10 modes and Allen–Feldman diffusivities of our DFT code, with the cells pooled. A participation ratio is 1 where all atoms share a mode's energy equally.", "known_error": "They weren't checked against measurements. In four cells of various glasses, VASP's wavenumbers agreed within about 5 cm⁻¹ (root mean square). So small a cell describes the lowest band poorly, and overstates a localised mode's participation ratio.", "columns": ["per cent of the modes", "their mean diffusivity in mm²/s", "per cent of the conductivity at 300 K", "their mean participation ratio at Γ", "per cent of the infrared intensity at Γ, by the Born charges of every cell"], "by_wavenumber_per_cm": {"0 to 50": [1.1, 1.236, 4.4, 0.19, 0.2], "50 to 100": [6.0, 0.673, 12.7, 0.3, 0.8], "100 to 150": [9.8, 0.541, 16.3, 0.31, 1.8], "150 to 200": [10.1, 0.492, 14.8, 0.36, 3.9], "200 to 250": [9.3, 0.432, 11.6, 0.41, 6.6], "250 to 300": [9.2, 0.356, 9.0, 0.43, 11.5], "300 to 350": [8.3, 0.308, 6.6, 0.41, 15.3], "350 to 400": [8.0, 0.307, 6.0, 0.36, 15.5], "400 to 450": [7.6, 0.298, 5.2, 0.33, 13.3], "450 to 500": [7.7, 0.272, 4.4, 0.32, 10.1], "500 to 550": [6.4, 0.281, 3.4, 0.3, 8.1], "550 to 600": [4.7, 0.254, 2.1, 0.29, 6.3], "600 to 650": [3.3, 0.234, 1.2, 0.27, 2.1], "650 to 700": [3.1, 0.248, 1.1, 0.22, 1.5], "700 to 750": [2.7, 0.222, 0.8, 0.18, 1.4], "750 to 800": [2.0, 0.157, 0.3, 0.09, 1.1], "800 to 850": [0.4, 0.036, 0.0, 0.04, 0.3], "850 to 900": [0.1, 0.052, 0.0, 0.02, 0.1]}}, "dielectric_response": {"method": "Perturbation theory in r²SCAN+rVV10 by our DFT code, on a shifted 2×2×2 mesh, with the ions' part from the harmonic modes at Γ. One soft mode can dominate that part in a cell, so these are medians over every cell.", "known_error": "These weren't themselves checked against measurements. In 356 oxide cells both constants were a median 2% above those of a method in VASP, whose static constant erred by about 25% against measured oxides. That one was 1.6 to 1.8 times too high for five of nine films with much La or Zr, and only 0.4 to 0.6 of the four highest measured constants, those of Nb₂O₅, SrTa₂O₆, LaLuO₃ and a bismuth borate.", "electronic_dielectric_constant": 4.97, "static_dielectric_constant": 24.0, "mean_born_charges_e": {"N": -3.21, "O": -2.62, "Y": 3.88, "Zr": 4.89}}, "notes_on_the_results": {"remarks": ["1 of the 6 melts showed Bragg peaks at first, and ended amorphous only when cooled again, faster."]}, "run_times": ["r²SCAN+rVV10 relaxation, perturbation theory with a field and Allen–Feldman sums in our DFT code, 6 runs (98 to 101 atoms): 476 to 616 s each on 16 vCPUs (AMD EPYC)."]}